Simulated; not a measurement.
{"formula": "KNpF4", "space_group": "Cmmm", "property": "relaxed structure and formation energy", "method": {"name": "r²SCAN+U (U = 1 eV on Np)", "program": "dft", "known_error": "On 18 oxides and halides of Np and Pu in our tests, each left out of the fit of its elements' energies, it missed measured formation enthalpies by 0.04 eV per atom on average, but, partly against estimated enthalpies, it put some halides 0.05 to 0.27 too low."}, "notes": ["A learned potential took the relaxation's first steps, and DFT finished it. No distortion of lower symmetry was looked for, except any that an order of spins or orbitals brings, so the crystal may be unstable against one.", "The values with spin–orbit coupling rest on a further run, with no atom moved and the spins started along c. All the others leave it out.", "The hull is built from a list of measured and predicted phases of these elements, in the same method. Most of those were relaxed by a learned potential and then loosely by DFT, which in a few left the potential's cell as it was.", "The energies of the metals with a U, and of O₂, F₂ and Cl₂, each have a shift that is fitted to measured formation enthalpies.", "In our tests on halides, partly against estimated enthalpies, the method favoured trivalent Np too much, by up to 0.25 eV per atom, which bears on the energy above the hull.", "The formation energy is relative to bcc K, Np's fitted energy and F₂'s fitted energy.", "Our list of phases has no other structure of this formula, so none was compared.", "The moments on neptunium are the spins alone, without the orbital moment, which opposes the spin and is usually as large or larger. The real moments on neptunium, and their order, may be quite different, or they may vanish.", "Neptunium has no stable isotope, so this crystal is radioactive.", "Its gap is called direct or indirect in the zone of the magnetic cell, which is twice as large as the crystal's primitive cell and folds its bands.", "The formation energy isn't corrected for spin–orbit coupling.", "In our tests on NpO₂ and PuO₂, the gap in r²SCAN+U was 0.9 to 1.4 eV too narrow (against the measured gaps in McCleskey et al., J. Appl. Phys. 113, 013515, 2013).", "With spin–orbit coupling a gap in r²SCAN+U is usually too narrow, so it needn't be nearer the real one than the gap without.", "r²SCAN+U can choose the wrong magnetic order, or give one to a crystal that really has none."], "caution": "Some of these results are doubtful; see the notes after them.", "values": {"formation_energy_eV_per_atom": -3.801, "energy_above_hull_meV_per_atom": 0, "band_gap_eV": 2.73, "gap_is_direct": true, "least_direct_gap_eV": 2.73, "density_g_per_cm3": 5.78, "volume_Å3_per_atom": 16.86, "magnetic_order": "antiferromagnetic", "kind_of_order_is_decided_in_this_method": true, "net_moment_μB_per_formula_unit": 0.0, "band_gap_with_spin_orbit_eV": 2.35, "dimensions_of_bonding": 3, "is_polar": false, "nearest_neighbours_Å": {"Np–F": 2.42, "K–F": 2.68}, "neighbours": {"K": "8 F at 2.68 Å [KF₈ cube]", "Np": "8 F at 2.42 Å [NpF₈ cube]", "F": "2 Np at 2.42 Å (114° apart) and 2 K at 2.68 Å"}, "lowest_mixture_of_other_formulas": [{"formula": "K2NpF5", "space_group": "Pnma", "share_of_atoms": 0.667, "formation_energy_eV_per_atom": -3.575, "structure_is_from": "Alexandria"}, {"formula": "NpF3", "space_group": "P6_3cm", "share_of_atoms": 0.333, "formation_energy_eV_per_atom": -4.209, "structure_is_by_analogy": true}], "energy_above_that_mixture_meV_per_atom": -15}, "structure": {"cell": {"a": 5.706, "b": 5.754, "c": 6.163}, "sites": [["K", "2a", 0, 0, 0], ["Np", "2c", 0.5, 0, 0.5], ["F", "8m", 0.25, 0.25, 0.2846]], "relaxed_in": "r²SCAN+U (U = 1 eV on Np)", "before_relaxation": {"source": "a calculated one from the Alexandria database", "space_group": "Cmmm", "cell": {"a": 5.709, "b": 5.783, "c": 6.264}, "sites": [["K", "2a", 0, 0, 0], ["Np", "2c", 0.5, 0, 0.5], ["F", "8m", 0.25, 0.25, 0.288]]}}, "notes_on_the_results": {"notes": ["The crystal's structure is within 0.1 Å of space group P4/mmm.", "Through its 8 F, Np shares edges with 4 Np. That count leaves out K.", "The relaxed crystal is itself among the listed phases, one from Alexandria.", "An order of the f orbitals strains the crystal by up to 0.5% and shifts atoms by up to 0.03 Å, which is averaged out in the structure that is given.", "Occupations of the f shells' natural orbitals, out of 1 for each spin, with U = 1 eV on Np: Np, majority 1.00 × 4, 0.05, 0.02 × 2 and minority 0.04, 0.02 × 3, 0.01 × 3. These 5f orbitals are found without spin–orbit coupling, which would mix them, so the real states are combinations of them.", "The electrons with a U may settle in several states, and this is the lowest that a search found in this cell. The orbitals with a U have less symmetry than the starting structure, and the atoms were free to follow."]}, "run_times": {"relaxation_and_ground_state": ["The learned potential PET-OMat, first guess at the structure, which DFT may not use (6 atoms): 7 s on 4 vCPUs (Intel Xeon).", "r²SCAN+U single point, 14 runs (spin-polarised): from 14 s (12 atoms, 36 k-points, light settings) to 53 s (6 atoms, 96 k-points) on 4 vCPUs (Intel Xeon), summing to 5.8 min.", "r²SCAN+U search for the lowest filling of the orbitals, 3 runs (spin-polarised, light settings): from 16 s (12 atoms, 16 k-points) to 68 s (6 atoms, 32 k-points) on 4 vCPUs (Intel Xeon), summing to 2.3 min.", "r²SCAN+U relaxation, 2 runs (6 atoms, 96 k-points, spin-polarised): 59 s (4 steps) and 3.2 min (11 steps) on 4 vCPUs (Intel Xeon).", "r²SCAN+U relaxation, 2 runs (spin-polarised): 21 s (6 atoms, 384 k-points, 2 steps) and 2.5 min (12 atoms, 192 k-points, 4 steps) on 16 vCPUs.", "r²SCAN+U single point with band energies, 2 runs (12 atoms, 192 k-points, spin-polarised): 14 s (bands at 5 k-points) and 46 s (bands at 114 k-points) on 16 vCPUs.", "r²SCAN+U single point with band energies (12 atoms, 36 k-points, bands at 13 k-points, spin-polarised): 36 s on 4 vCPUs (Intel Xeon).", "r²SCAN+U+SOC single point with band energies, 2 runs (12 atoms, 36 k-points): 77 s (bands at 13 k-points) and 2.0 min (with a search for the band edges over many further k-points) on 16 vCPUs.", "Together these used 2.8 vCPU-hours."]}}